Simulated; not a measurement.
{"formula": "Sc(NH3)Cl3", "space_group": "P-1", "property": "phonon spectrum", "method": {"name": "harmonic phonons by finite displacements in r²SCAN+rVV10", "program": "The DFT code for the forces and phonopy 4.13 for the interpolation, with our own scripts for the force constants and sums", "known_error": "In our tests of r²SCAN on insulators without moments, the highest optical frequency at Γ, without any longitudinal shift, was typically 1.3% from the measured one (91 crystals) and the entropy at 298 K 1.2% (62), with nine in ten within about 6 and 4%, but one soft polar mode was 30% too low."}, "notes": ["The force constants are from frozen waves at 8 distinct wavevectors, on a superlattice that is at least 13 Å across.", "The LO–TO splitting is from Born charges and ε∞ found by perturbation theory with r²SCAN.", "The optical frequencies at Γ are without the shift of the longitudinal modes.", "The sums over the modes are given whether or not the crystal survives to each temperature, and leave out anharmonicity and thermal expansion.", "An instability between the calculated wavevectors could be missed, as could a weak one to a uniform strain.", "The Debye temperature is that of a Debye spectrum with the same mean frequency, and can lie far from the usual one, which rests on the sound waves.", "The dispersion's lines are in the reciprocal axes of the conventional cell, and run from Γ up to the wave that doubles the primitive cell. A point with * is interpolated, which is least sure for the lowest branches, and can make a real mode imaginary. At ζ = 0 the longitudinal modes have their shift for that direction. Only the lowest and the highest modes are listed, and … stands for the rest.", "Wavevectors q are in the reciprocal axes of the conventional cell.", "The remaining notes are on the crystal's structure and ground state.", "The gap in r²SCAN+rVV10 is typically 20 to 30% too narrow, by our tests."], "caution": "Some of these results are doubtful; see the notes after them.", "structure": {"cell": {"a": 6.924, "b": 9.06, "c": 9.141, "alpha": 72.44, "beta": 78.03, "gamma": 78.82}, "sites": [["Sc", "2i", 0.0834, 0.1948, 0.4386], ["Sc", "2i", 0.3999, 0.3087, 0.0503], ["N", "2i", 0.2918, 0.2866, 0.5353], ["N", "2i", 0.2982, 0.7983, 0.0425], ["H", "2i", 0.1843, 0.7729, 0.0036], ["H", "2i", 0.2756, 0.4062, 0.4997], ["H", "2i", 0.2674, 0.2569, 0.6541], ["H", "2i", 0.2681, 0.762, 0.1613], ["H", "2i", 0.2842, 0.9177, 0.0134], ["H", "2i", 0.4386, 0.2488, 0.5034], ["Cl", "2i", 0.0889, 0.4212, 0.2019], ["Cl", "2i", 0.1061, 0.955, 0.6633], ["Cl", "2i", 0.2087, 0.6786, 0.434], ["Cl", "2i", 0.2272, 0.1912, 0.9241], ["Cl", "2i", 0.4, 0.08, 0.2863], ["Cl", "2i", 0.4137, 0.5503, 0.8299]], "relaxed_in": "r²SCAN+rVV10", "starting_structure": "a measured one from the Crystallography Open Database"}, "values": {"has_imaginary_modes": null, "highest_frequency_cm-1": 3506, "optical_frequencies_at_gamma_cm-1": [30, 39, 49, 50, 53, 59, 59, 74, 84, 94, 102, 103, 106, 109, 114, 117, 117, 126, 132, 132, 143, 143, 144, 145, 149, 157, 160, 161, 163, 167, 169, 172, 174, 188, 188, 191, 195, 209, 210, 213, 216, 221, 227, 236, 238, 270, 272, 276, 282, 283, 289, 302, 310, 326, 332, 352, 353, 420, 424, 424, 424, 602, 604, 604, 609, 617, 618, 626, 633, 1285, 1289, 1291, 1295, 1624, 1625, 1625, 1628, 1629, 1631, 1635, 1635, 3348, 3348, 3352, 3357, 3415, 3415, 3427, 3427, 3494, 3495, 3503, 3504], "highest_longitudinal_frequency_at_gamma_cm-1": 3506, "frequencies_at_zone_boundary_cm-1": {"q = (0, 1/2, 1/2)": [20, 25, 43, 48, 51, 53, 60, 64, 65, 80, 85, 87, 90, 95, 97, 101, 102, 110, 112, 121, 122, 124, 127, 139, 142, 145, 148, 149, 150, 151, 156, 163, 167, 176, 176, 185, 186, 187, 192, 194, 210, 212, 213, 215, 217, 226, 236, 238, 272, 274, 277, 285, 292, 295, 309, 313, 343, 344, 349, 353, 421, 423, 425, 429, 600, 606, 608, 610, 618, 619, 628, 632, 1284, 1291, 1294, 1295, 1624, 1625, 1627, 1628, 1631, 1631, 1633, 1635, 3348, 3349, 3353, 3367, 3415, 3415, 3428, 3428, 3494, 3496, 3503, 3506], "q = (0, 0, 1/2)": [23, 25, 28, 32, 45, 46, 66, 70, 70, 76, 80, 82, 91, 92, 96, 100, 102, 108, 114, 117, 120, 127, 139, 141, 143, 146, 150, 151, 153, 153, 161, 161, 167, 168, 174, 176, 187, 188, 195, 195, 210, 211, 215, 218, 221, 231, 236, 239, 269, 270, 279, 286, 291, 296, 307, 315, 337, 345, 355, 361, 421, 422, 426, 426, 603, 604, 605, 608, 624, 625, 628, 631, 1287, 1287, 1293, 1295, 1625, 1625, 1627, 1628, 1631, 1631, 1633, 1636, 3348, 3350, 3354, 3357, 3420, 3421, 3425, 3425, 3494, 3496, 3503, 3504], "q = (0, 1/2, 0)": [23, 24, 33, 35, 41, 52, 55, 55, 69, 69, 76, 77, 91, 93, 100, 103, 108, 112, 117, 120, 123, 127, 138, 142, 143, 146, 147, 152, 155, 156, 158, 159, 168, 168, 175, 180, 188, 188, 191, 196, 210, 211, 213, 217, 221, 230, 234, 239, 268, 270, 282, 284, 292, 296, 308, 315, 338, 342, 357, 360, 421, 422, 425, 427, 603, 604, 608, 611, 618, 620, 630, 632, 1286, 1287, 1293, 1295, 1625, 1625, 1626, 1627, 1631, 1631, 1634, 1637, 3347, 3351, 3353, 3357, 3420, 3422, 3423, 3426, 3494, 3496, 3503, 3505], "q = (1/2, 0, 1/2)": [24, 36, 40, 58, 65, 66, 70, 70, 84, 87, 89, 95, 98, 99, 100, 103, 105, 111, 112, 114, 119, 122, 129, 136, 136, 144, 147, 148, 149, 151, 154, 164, 169, 169, 171, 174, 188, 190, 194, 194, 209, 209, 216, 221, 222, 229, 244, 245, 264, 266, 274, 279, 284, 291, 307, 310, 334, 335, 350, 362, 421, 424, 426, 434, 592, 594, 596, 597, 620, 621, 626, 627, 1291, 1294, 1295, 1295, 1625, 1626, 1628, 1629, 1630, 1631, 1634, 1634, 3348, 3350, 3352, 3354, 3420, 3420, 3422, 3424, 3494, 3496, 3503, 3505], "q = (1/2, 0, 0)": [24, 30, 46, 48, 62, 62, 69, 71, 82, 82, 87, 93, 96, 98, 101, 103, 109, 109, 114, 116, 118, 131, 138, 139, 143, 145, 145, 146, 153, 153, 156, 161, 163, 165, 169, 174, 183, 186, 193, 197, 209, 212, 213, 217, 228, 235, 243, 245, 264, 266, 276, 278, 290, 290, 304, 310, 333, 348, 349, 356, 420, 423, 431, 432, 593, 594, 594, 602, 617, 618, 627, 629, 1291, 1293, 1295, 1295, 1625, 1626, 1627, 1627, 1631, 1631, 1633, 1635, 3347, 3349, 3355, 3355, 3415, 3415, 3427, 3427, 3494, 3496, 3503, 3505], "q = (1/2, 1/2, 0)": [36, 45, 51, 53, 62, 65, 68, 72, 76, 83, 86, 91, 95, 100, 102, 102, 106, 112, 113, 116, 122, 124, 131, 134, 139, 145, 145, 148, 149, 155, 156, 157, 161, 165, 166, 184, 185, 186, 193, 197, 210, 212, 213, 221, 221, 228, 245, 245, 264, 271, 272, 283, 290, 295, 309, 309, 338, 342, 353, 356, 420, 425, 427, 431, 590, 596, 597, 598, 621, 622, 623, 627, 1291, 1293, 1293, 1297, 1626, 1626, 1627, 1628, 1630, 1631, 1633, 1634, 3348, 3352, 3352, 3355, 3420, 3420, 3422, 3423, 3494, 3496, 3503, 3504], "q = (1/2, 1/2, 1/2)": [44, 51, 56, 58, 68, 69, 72, 75, 78, 81, 86, 87, 92, 93, 96, 99, 108, 110, 110, 112, 118, 123, 130, 132, 137, 141, 146, 147, 151, 152, 158, 163, 167, 168, 174, 182, 187, 188, 191, 197, 210, 212, 214, 219, 227, 234, 238, 239, 265, 265, 278, 280, 288, 292, 307, 314, 333, 345, 351, 352, 420, 424, 428, 430, 592, 593, 598, 600, 617, 618, 627, 627, 1291, 1292, 1294, 1297, 1624, 1626, 1628, 1629, 1629, 1631, 1632, 1634, 3347, 3348, 3356, 3358, 3415, 3415, 3427, 3428, 3494, 3496, 3503, 3504]}, "dispersion_cm-1": {"(ζ, 0, 0)": {"ζ = 0": [0, 0, 0, 30, 39, 49, 50, 53, 59, 59, 75, 83, 94, 102, 104, 106, 109, "…", 3427, 3494, 3496, 3503, 3505], "ζ = 1/4*": [15, 26, 31, 46, 48, 56, 57, 61, 66, 74, 84, 91, 95, 97, 101, "…", 3427, 3494, 3496, 3503, 3505], "ζ = 1/2": [24, 30, 47, 48, 62, 62, 69, 71, 82, 82, 87, 93, 96, 98, 101, "…", 3427, 3427, 3494, 3496, 3503, 3505]}, "(0, ζ, 0)": {"ζ = 0": [0, 0, 0, 30, 39, 49, 50, 53, 59, 59, 76, 83, 94, 102, 103, 106, 110, "…", 3427, 3427, 3494, 3495, 3503, 3505], "ζ = 1/4*": [14, 18, 26, 38, 42, 47, 52, 56, 58, 65, 73, 82, 95, 98, 103, "…", 3427, 3494, 3496, 3503, 3505], "ζ = 1/2": [23, 24, 33, 35, 41, 52, 55, 55, 69, 69, 76, 77, 91, 93, 100, "…", 3426, 3493, 3496, 3503, 3505]}, "(0, 0, ζ)": {"ζ = 0": [0, 0, 0, 30, 39, 49, 50, 53, 59, 59, 74, 83, 94, 102, 103, 106, 110, "…", 3427, 3494, 3496, 3503, 3505], "ζ = 1/4*": [14, 18, 29, 36, 39, 47, 50, 57, 65, 71, 75, 83, 94, 96, 100, "…", 3427, 3494, 3496, 3503, 3505], "ζ = 1/2": [23, 25, 28, 32, 45, 46, 65, 70, 70, 76, 80, 82, 91, 92, 96, "…", 3425, 3494, 3496, 3503, 3504]}}, "density_of_states": {"bin_width_cm-1": 200, "percent_of_modes": [42, 21, 6, 6, 0, 0, 4, 0, 8, 0, 0, 0, 0, 0, 0, 0, 4, 8]}, "mean_frequency_cm-1": 793, "mean_frequency_by_element_cm-1": {"Sc": 232, "N": 551, "H": 1687, "Cl": 166}, "debye_temperature_of_the_mean_frequency_K": 1520, "widest_gap_cm-1": 1710, "branch_groups": [{"branches": 40, "range_cm-1": [0, 198], "kinetic_energy_percent": {"Cl": 56, "N": 15, "H": 15, "Sc": 14}}, {"branches": 8, "range_cm-1": [207, 248], "kinetic_energy_percent": {"Cl": 84}}, {"branches": 12, "range_cm-1": [264, 371], "kinetic_energy_percent": {"Cl": 57, "Sc": 38}}, {"branches": 4, "range_cm-1": [420, 436], "kinetic_energy_percent": {"N": 55, "Sc": 31, "H": 12}}, {"branches": 8, "range_cm-1": [590, 634], "kinetic_energy_percent": {"H": 86, "N": 12}}, {"branches": 4, "range_cm-1": [1284, 1297], "kinetic_energy_percent": {"H": 84, "N": 16}}, {"branches": 8, "range_cm-1": [1624, 1637], "kinetic_energy_percent": {"H": 95}}, {"branches": 4, "range_cm-1": [3347, 3367], "kinetic_energy_percent": {"H": 97}}, {"branches": 4, "range_cm-1": [3413, 3428], "kinetic_energy_percent": {"H": 92}}, {"branches": 4, "range_cm-1": [3493, 3506], "kinetic_energy_percent": {"H": 93}}], "zero_point_energy_meV_per_atom": 147.4, "vibrational_free_energy_meV_per_atom": {"50 K": 147, "100 K": 144, "200 K": 131, "298 K": 111, "600 K": 19, "1000 K": -150}, "vibrational_entropy_J_per_K_mol_atoms": {"50 K": 2.9, "100 K": 7.9, "200 K": 16.5, "298 K": 22.7, "600 K": 35.2, "1000 K": 45.5}, "isochoric_heat_capacity_J_per_K_mol_atoms": {"50 K": 4.9, "100 K": 9.9, "200 K": 14.5, "298 K": 16.5, "600 K": 19.2, "1000 K": 21.1}, "isochoric_specific_heat_at_298_K_J_per_g_K": 0.784, "mean_on_site_force_constant_N_per_m": {"Sc": 189, "N": 806, "H": 265, "Cl": 74}, "rms_displacement_along_one_axis_at_298_K_Å": null, "rms_displacement_along_one_axis_at_0_K_Å": null, "rms_displacement_by_axis_at_298_K_Å": null}, "ground_state": {"method": "r²SCAN+rVV10", "program": "dft", "energy_above_hull_meV_per_atom": 0, "magnetic_order": "none"}, "notes_on_the_results": {"notes": ["The zone's boundary is listed only where a wave doubles the cell. The softest mode there has 66% of its kinetic energy on Cl and 27% on Sc, and moves the atoms mostly along a. Cl moves furthest.", "A mode at Γ or on the zone's boundary is too soft, beside the calculation's noise, to be sure of its frequency or that it's real, so the displacements are unsettled and may be far off, and the sums at 50 to 200 K are less sure than the rest."]}, "run_times": {"this_property": ["r²SCAN+rVV10 single point, 433 runs: from 8 s to 50 s (both of those: 32 atoms, 32 k-points) on 16 vCPUs, summing to 2.2 h.", "r²SCAN DFPT permittivity and Born charges with their ground state (32 atoms, 24 k-points, further k-points of its own for the field's response): 20 s on 16 vCPUs (AMD EPYC).", "phonopy, phonon spectrum and thermal properties from given force constants (32 atoms): 17 s on 4 vCPUs (AMD EPYC).", "phonopy, phonon density of states from given force constants (32 atoms): 6 s on 4 vCPUs (AMD EPYC).", "phonopy, phonon dispersion from given force constants (32 atoms): 3 s on 4 vCPUs (AMD EPYC).", "Together these used 35 vCPU-hours."]}}